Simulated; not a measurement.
{"formula": "CuZn7", "space_group": "Fm-3m", "property": "electric field gradients and quadrupole couplings", "method": {"name": "r²SCAN", "program": "dft", "known_error": "In our tests on 74 crystals, 83 quadrupole couplings of various elements lay typically 10% from the measured ones, and within 25% four times in five, though small ones can be far off."}, "notes": ["The gradients are for atoms at rest. Vzz is the tensor's principal value of largest size. A coupling is the size of eQVzz/h, for the isotope's tabulated quadrupole moment Q (Stone, IAEA, INDC(NDS)-0833, 2021). A site's number counts its element's sites in the structure's order."], "values": {"sites": {"Cu": {"Vzz_1e21_V_per_m2": 0.0}, "Zn1": {"Vzz_1e21_V_per_m2": 0.0}, "Zn2": {"Vzz_1e21_V_per_m2": -0.89, "asymmetry": 0.35, "Vzz_axis": "along ⟨110⟩ (towards a neighbouring Cu)", "isotope": "67Zn", "quadrupole_coupling_size_MHz": 2.62, "highest_NQR_line_MHz": 0.767}}}, "structure": {"cell": {"a": 7.587}, "sites": [["Cu", "4a", 0, 0, 0], ["Zn", "4b", 0.5, 0.5, 0.5], ["Zn", "24d", 0, 0.25, 0.25]], "relaxed_in": "r²SCAN", "starting_structure": "a calculated one from the Alexandria database"}, "ground_state": {"method": "r²SCAN", "program": "dft", "energy_above_hull_meV_per_atom": 55, "magnetic_order": "none"}, "notes_on_the_results": {"notes": ["The remaining notes are on the crystal's structure and ground state.", "The crystal lies 55 meV per atom above another structure of this formula, one from Alexandria in space group P-6m2."]}, "run_times": {"this_property": ["r²SCAN single point with electric field gradients, 2 runs (8 atoms): 15 s (12×12×12 k-mesh) and 22 s (15×15×15 k-mesh) on 4 vCPUs (Intel Xeon)."]}}